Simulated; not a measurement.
{"formula": "MgGeN2", "space_group": "Cm", "property": "point defect", "of": {"defect": "Mg on Ge's site", "site": ["Ge", "2a", 0.7463, 0, 0.2661]}, "method": {"name": "HSE06 supercell at one k-point, with the atoms held where r²SCAN left them after a search in PBEsol, and corrected for its size", "program": "VASP 6.6.1, with our DFT code for the band gap and the permittivities, and pydefect 0.10.1 for the correction", "known_error": "This sort of defect wasn't checked systematically, but donors' levels deeper than 0.1 eV were 0.3 eV from measured ones on average, and anion vacancies' 0.5 eV; it binds localised holes less deeply than our study in r²SCAN, by up to 2 eV in the widest gaps."}, "notes": ["Charges from 0 to −2 were calculated, in a supercell of 80 atoms whose images lie 10.5 Å apart. There, at one mean-value k-point, away from Γ, VASP relaxed eleven defect structures with PBEsol, and then, with r²SCAN, the best at each charge that the defect held. A relaxation stops, often at its first step in the second functional, once it is predicted to gain under 4 meV more in the first or 8 meV in the second, and that gain is counted. One that runs out of steps may have up to 50 meV left. The size correction (after Kumagai and Oba) uses a static permittivity of 7.8 to 10.1 by axis. Of two sites it is on the one that is lowest at a charge of −2, by 0.59 eV in PBEsol. Its other charges were started only there, and on another site its levels may differ.", "Only the nearest neighbours are listed, so longer bonds may be left out.", "The remaining notes are on the crystal's structure and ground state.", "The gap in r²SCAN is typically 20 to 30% too narrow, by our tests."], "caution": "Some of these results are doubtful; see the notes after them.", "values": {"host_band_gap_eV": 2.76, "stable_charges": [0, -1, -2], "further_charges_may_be_stable": true, "transition_levels": [{"charges": "0/-1", "above_valence_band_eV": null, "below_conduction_band_eV": null}, {"charges": "-1/-2", "above_valence_band_eV": 0.83, "below_conduction_band_eV": 1.92}]}, "structure": {"cell": {"a": 10.547, "b": 3.149, "c": 5.738, "beta": 98.56}, "sites": [["Mg", "2a", 0, 0, 0], ["Mg", "2a", 0.2491, 0, 0.7536], ["Ge", "2a", 0.4955, 0, 0.5144], ["Ge", "2a", 0.7463, 0, 0.2661], ["N", "2a", 0.2004, 0, 0.0944], ["N", "2a", 0.4428, 0, 0.7956], ["N", "2a", 0.6728, 0, 0.5405], ["N", "2a", 0.9296, 0, 0.3325]], "relaxed_in": "r²SCAN", "starting_structure": "a calculated one from the Alexandria database"}, "ground_state": {"method": "r²SCAN", "program": "our DFT code", "energy_above_hull_meV_per_atom": 99, "magnetic_order": "none"}, "notes_on_the_results": {"notes": ["VASP then ran HSE06 on two of the defect's structures and on the perfect cell, with the atoms held. Those are the states that were stable in r²SCAN or might become so, and the hybrid hasn't tested any other charge. The valence-band top is the perfect cell's highest level, moved by r²SCAN's step from its k-point to the true top, and the gap of 2.8 eV is HSE06's by our DFT code.", "As the Fermi level rises through the gap, the defect's charge goes from 0 to −1, then −2. (0/−1) isn't settled: at a charge of 0, a further hole may well be held like the one before it, but this method can't show by how much. (−1/−2) lies 0.83 eV above the valence-band top and 1.92 eV below the conduction-band bottom. It isn't known whether the defect can turn positive.", "Counting from the valence-band top, the study from r²SCAN's energies, in the same gap, has (0/−1) not settled; (−1/−2) at 1.08 eV. That study's energy at a charge of −1 isn't plain r²SCAN's, whose self-interaction tends to spread a carrier. The trapped hole's energy is taken from its orbital, as calculated in the same structure without that carrier.", "At a charge of −2, it has 4 N at 2.01 to 2.05 Å, where Ge had 4 N at 1.86 to 1.91 Å. At a charge of −1, with one unpaired electron and 77% of the atoms' spin on two N, it has 4 N at 2.02 to 2.07 Å, where Ge had 4 N at 1.86 to 1.91 Å.", "With self-interaction taken out, the study in r²SCAN traps a hole 1.08 eV from the valence-band top, at a charge of −1. Methods can differ by half an eV or more on such a carrier, even on one structure.", "HSE06 often makes so wide a gap too narrow, by a few tenths of an eV or, in the widest, by over 2 eV, so levels may lie further from one edge or both than is given, and one just inside the true gap may be missed.", "The remaining notes are on the crystal's structure and ground state.", "The crystal lies 99 meV per atom above another structure of this formula, one from the Materials Project in space group Pna2_1."]}, "run_times": {"this_property": ["Our DFT code, r²SCAN single point (8 atoms, 96 k-points): 9 s on 4 vCPUs (Intel Xeon).", "Our DFT code, HSE06 single point with band energies (8 atoms, 96 k-points, bands at 2 k-points): 14 min on 16 vCPUs (Intel Xeon).", "Our DFT code, r²SCAN single point with band energies (8 atoms, 225 k-points, bands at 4 k-points): 12 s on 4 vCPUs (Intel Xeon).", "Our DFT code, r²SCAN DFPT Γ-point phonons, permittivity and Born charges with their ground state (8 atoms, 160 k-points, further k-points of its own for the field's response): 42 s on 16 vCPUs (Intel Xeon).", "pydefect, finite-size charge corrections, 18 runs: 2 to 3 s each on 4 vCPUs (AMD EPYC), summing to 40 s.", "Its runs, timed or not, include those on the perfect crystal, and the semilocal search for the defect's structures."]}}